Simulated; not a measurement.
{"material": "amorphous Ba₀.₉Mg₀.₁O₁ on GaN", "family": "amorphous insulators on GaN and silicon carbide", "design": {"channel": "GaN", "host": "Ba", "guest": "Mg", "share": 0.1, "nitrogen": 0}, "what": "one cell of amorphous Ba₀.₉Mg₀.₁O₁", "formula": "Ba41Mg5O46", "method": "Quenched from the melt with the learned potential PET-MAD, which also gave the vibrations, and relaxed with its cell in r²SCAN (our DFT code). The gap with vibrations is from one snapshot, so its difference from the gap at rest is noisy. A gap is at Γ. It passes over one filled level for every 20 anions, and up to as many empty ones that are spread over fewer than ten atoms. Our DFT code is version 0.2.0, and VASP is version 6.6.1, in our patched build r10. PET-MAD gives forces in two ways, as the gradient of its energy and by a quicker direct prediction, which needn't agree with it. This cell was quenched with the gradient, and the glasses in the method's own check against measurements with the direct forces. The optical permittivity is from r²SCAN in VASP.", "check_against_measurements": {"summary": "Barriers for holes were compared with 18 photoemission values from three groups, mostly of simple oxides on GaN. A change of insulator within one group's values was 0.63 eV off, against 1.03 eV for predicting no change, but among the metal oxides alone it was hardly better than predicting no change. Barriers for electrons failed the same check (1.6 eV off, no better than no change), and oxynitrides, the interface's own dipole and the other properties are unchecked.", "properties": {"barrier for holes": {"bar": "missed, with an error in a change of 0.63 eV, where 0.5 was allowed and predicting no change gives 1.03", "least_change_taken_as_resolved": "0.65 eV"}}, "failed": {"barrier for electrons": "an error in a change of 1.63 eV, against a bar of 0.50 and 1.60 for predicting no change"}}, "known_limit": "Against 12 measured cases on GaN and SiC, ten of this method's conduction edges were within about 0.8 eV, as often high as low. MgO's was about 3 eV too low, and that of an oxide of Al and Ti 1.5 eV too high. So a change in the barrier for electrons between insulators was no better than predicting none.", "caveats": ["By our own rule, a cell is partly crystallised if its cations' strongest Bragg peak is over half a perfect crystal's. Glassy ones have 0.15 to 0.4 of it, and some lie between.", "The hybrid's gaps of these glasses can miss those of real films by about 2 eV either way. Silica's is 9.9 eV against a measured 8.9 (Afanas'ev and Stesmans, 2000), and MgO's barriers on GaN are 2.3 eV for holes and 0.1 for electrons, against a measured 1.2 and 2.8 (Supardan and colleagues, 2019)."], "quench_ps": 13.8, "partly_crystallised": false, "density_g_cm3": 5.282, "optical_permittivity_zz": 3.731, "gap_ev": {"r2scan": 2.782, "hse06": 3.644, "dielectric_dependent_pbe0": 4.515, "dielectric_dependent_pbe0_with_vibrations": 4.254}, "cations": {"Ba": {"anions_around": 5.0, "median_bond_angstrom": 2.702}, "Mg": {"anions_around": 4.0, "median_bond_angstrom": 1.992}}, "largest_force_left_ev_angstrom": 0.046, "structure_from_learned_potential": {"lattice_angstrom": [[12.802, 0.0, 0.0], [0.0, 12.802, 0.0], [0.0, 0.0, 12.802]], "sites_fractional": [["O", 0.8025, 0.5919, 0.972], ["Ba", 0.4489, 0.6851, 0.2106], ["O", 0.1926, 0.9335, 0.1243], ["O", 0.111, 0.4849, 0.2229], ["O", 0.5489, 0.5501, 0.337], ["Ba", 0.4696, 0.6139, 0.4987], ["O", 0.4456, 0.9391, 0.8658], ["Ba", 0.6783, 0.5859, 0.7027], ["Ba", 0.2001, 0.879, 0.7116], ["Ba", 0.93, 0.5627, 0.1518], ["O", 0.63, 0.019, 0.654], ["O", 0.0696, 0.9989, 0.6024], ["Ba", 0.151, 0.1475, 0.4743], ["Ba", 0.4947, 0.0246, 0.4946], ["Ba", 0.6404, 0.4738, 0.1714], ["O", 0.1978, 0.7322, 0.8543], ["O", 0.4332, 0.875, 0.1652], ["Ba", 0.6486, 0.3791, 0.426], ["Mg", 0.0283, 0.8786, 0.5243], ["Ba", 0.6268, 0.0138, 0.892], ["Ba", 0.7492, 0.0973, 0.3881], ["Mg", 0.1403, 0.6452, 0.9717], ["O", 0.5775, 0.465, 0.5834], ["O", 0.3071, 0.6788, 0.3587], ["O", 0.6202, 0.7279, 0.5488], ["Ba", 0.7228, 0.6771, 0.3555], ["O", 0.0877, 0.5119, 0.9051], ["O", 0.9327, 0.7178, 0.2751], ["Ba", 0.0112, 0.1155, 0.7455], ["O", 0.3628, 0.9131, 0.607], ["Ba", 0.3643, 0.5589, 0.8842], ["Ba", 0.6344, 0.6965, 0.9704], ["Ba", 0.0878, 0.9321, 0.9637], ["O", 0.0713, 0.2109, 0.3], ["O", 0.3122, 0.0605, 0.3845], ["O", 0.6946, 0.8862, 0.0087], ["Ba", 0.4349, 0.3511, 0.6468], ["Mg", 0.1853, 0.3759, 0.6017], ["Ba", 0.107, 0.3153, 0.1352], ["O", 0.1, 0.263, 0.657], ["O", 0.5, 0.2278, 0.7957], ["Ba", 0.1398, 0.7418, 0.21], ["O", 0.0863, 0.4794, 0.5442], ["O", 0.2982, 0.3335, 0.0067], ["Ba", 0.3351, 0.4622, 0.1417], ["O", 0.262, 0.4387, 0.723], ["Ba", 0.1738, 0.3313, 0.8578], ["O", 0.8083, 0.2672, 0.4946], ["O", 0.1062, 0.7566, 0.5792], ["O", 0.2834, 0.3386, 0.4911], ["O", 0.6126, 0.1419, 0.0526], ["Ba", 0.9569, 0.6318, 0.5042], ["Ba", 0.7508, 0.8652, 0.6202], ["O", 0.8905, 0.82, 0.4944], ["O", 0.5308, 0.2209, 0.5183], ["Mg", 0.6049, 0.1931, 0.1982], ["O", 0.8978, 0.569, 0.6975], ["Ba", 0.2598, 0.8558, 0.4374], ["Ba", 0.1255, 0.5944, 0.7159], ["O", 0.799, 0.4984, 0.3152], ["O", 0.0702, 0.895, 0.374], ["Ba", 0.508, 0.8182, 0.7149], ["Ba", 0.9224, 0.3649, 0.625], ["Ba", 0.3482, 0.0399, 0.194], ["O", 0.84, 0.9511, 0.2776], ["Ba", 0.3666, 0.0816, 0.766], ["Ba", 0.0371, 0.0323, 0.23], ["O", 0.0283, 0.7305, 0.0368], ["Ba", 0.9025, 0.3294, 0.3183], ["O", 0.5593, 0.0886, 0.3031], ["Ba", 0.6718, 0.2068, 0.6756], ["Ba", 0.3356, 0.8361, 0.9942], ["Ba", 0.6218, 0.9264, 0.1837], ["O", 0.7506, 0.2233, 0.2418], ["Ba", 0.9001, 0.7042, 0.8476], ["Mg", 0.9234, 0.8477, 0.3504], ["O", 0.1796, 0.0576, 0.8355], ["O", 0.925, 0.345, 0.0833], ["O", 0.7281, 0.7694, 0.7847], ["O", 0.4913, 0.5232, 0.0439], ["Ba", 0.8213, 0.1734, 0.0524], ["O", 0.946, 0.0235, 0.0478], ["O", 0.8557, 0.2624, 0.7892], ["O", 0.5114, 0.3159, 0.2019], ["Ba", 0.2041, 0.5056, 0.3915], ["Ba", 0.4967, 0.2941, 0.9819], ["Ba", 0.8968, 0.4283, 0.9041], ["O", 0.2698, 0.6451, 0.0636], ["Ba", 0.4103, 0.2458, 0.3663], ["O", 0.6502, 0.72, 0.1842], ["O", 0.505, 0.6432, 0.7991], ["Ba", 0.8575, 0.8378, 0.1054]]}, "structure_after_r2scan": {"lattice_angstrom": [[12.883, -0.223, -0.18], [-0.223, 12.002, 0.122], [-0.18, 0.122, 13.2]], "sites_fractional": [["O", 0.7778, 0.5762, 0.9548], ["Ba", 0.4341, 0.6595, 0.2066], ["O", 0.2181, 0.9401, 0.114], ["O", 0.0509, 0.5373, 0.2585], ["O", 0.5362, 0.5309, 0.3363], ["Ba", 0.458, 0.6186, 0.4862], ["O", 0.4618, 0.9184, 0.8612], ["Ba", 0.6773, 0.5451, 0.7454], ["Ba", 0.182, 0.872, 0.716], ["Ba", 0.8815, 0.6097, 0.1386], ["O", 0.6157, 0.9988, 0.669], ["O", 0.953, 0.9192, 0.6834], ["Ba", 0.1476, 0.1583, 0.4708], ["Ba", 0.5005, 0.9853, 0.493], ["Ba", 0.6464, 0.464, 0.1876], ["O", 0.1988, 0.7193, 0.8509], ["O", 0.4673, 0.8477, 0.1301], ["Ba", 0.656, 0.3841, 0.444], ["Mg", 0.9911, 0.8762, 0.5472], ["Ba", 0.6441, 0.0023, 0.8859], ["Ba", 0.7563, 0.0956, 0.39], ["Mg", 0.1291, 0.6371, 0.965], ["O", 0.579, 0.4856, 0.5859], ["O", 0.2955, 0.6746, 0.3492], ["O", 0.5774, 0.7849, 0.5023], ["Ba", 0.71, 0.6975, 0.3731], ["O", 0.0866, 0.4814, 0.9249], ["O", 0.9678, 0.785, 0.2589], ["Ba", 0.9838, 0.11, 0.7479], ["O", 0.3452, 0.9076, 0.6092], ["Ba", 0.3393, 0.5348, 0.8906], ["Ba", 0.6217, 0.6825, 0.9754], ["Ba", 0.113, 0.9627, 0.9595], ["O", 0.124, 0.2747, 0.2886], ["O", 0.3048, 0.0547, 0.3707], ["O", 0.7481, 0.8751, 0.9937], ["Ba", 0.4353, 0.3638, 0.6572], ["Mg", 0.1808, 0.3719, 0.6052], ["Ba", 0.0859, 0.4052, 0.1189], ["O", 0.0839, 0.2484, 0.6412], ["O", 0.5233, 0.2313, 0.7919], ["Ba", 0.1512, 0.7322, 0.1979], ["O", 0.0866, 0.4754, 0.5297], ["O", 0.3281, 0.3227, 0.9698], ["Ba", 0.3517, 0.3959, 0.1369], ["O", 0.2494, 0.4316, 0.7271], ["Ba", 0.1775, 0.289, 0.8538], ["O", 0.8097, 0.2569, 0.4975], ["O", 0.0962, 0.7622, 0.5678], ["O", 0.2872, 0.3304, 0.5102], ["O", 0.636, 0.1251, 0.0635], ["Ba", 0.9824, 0.6407, 0.4238], ["Ba", 0.749, 0.8617, 0.6193], ["O", 0.8652, 0.8324, 0.4609], ["O", 0.5298, 0.2136, 0.5256], ["Mg", 0.6026, 0.1748, 0.2033], ["O", 0.8994, 0.5548, 0.7388], ["Ba", 0.2366, 0.8551, 0.4465], ["Ba", 0.0965, 0.5892, 0.708], ["O", 0.813, 0.522, 0.3744], ["O", 0.056, 0.9682, 0.4322], ["Ba", 0.5007, 0.7881, 0.7153], ["Ba", 0.9185, 0.3737, 0.6158], ["Ba", 0.3881, 0.0284, 0.1965], ["O", 0.8833, 0.0269, 0.2568], ["Ba", 0.3926, 0.0702, 0.7481], ["Ba", 0.0986, 0.0774, 0.2254], ["O", 0.0201, 0.7325, 0.0196], ["Ba", 0.9101, 0.3563, 0.3226], ["O", 0.5763, 0.0462, 0.298], ["Ba", 0.6725, 0.1984, 0.6681], ["Ba", 0.3415, 0.8259, 0.984], ["Ba", 0.6479, 0.9052, 0.1637], ["O", 0.7243, 0.2579, 0.261], ["Ba", 0.8786, 0.7328, 0.85], ["Mg", 0.9381, 0.9063, 0.3475], ["O", 0.1956, 0.0648, 0.8156], ["O", 0.8965, 0.3853, 0.1155], ["O", 0.6966, 0.7516, 0.7712], ["O", 0.4976, 0.5054, 0.0664], ["Ba", 0.8327, 0.182, 0.1023], ["O", 0.0064, 0.0915, 0.0467], ["O", 0.8494, 0.2562, 0.7736], ["O", 0.475, 0.2561, 0.1888], ["Ba", 0.2005, 0.4726, 0.3779], ["Ba", 0.5243, 0.2881, 0.9714], ["Ba", 0.8924, 0.4215, 0.8999], ["O", 0.2498, 0.6187, 0.0679], ["Ba", 0.4083, 0.2412, 0.3844], ["O", 0.6884, 0.6855, 0.1821], ["O", 0.5008, 0.6002, 0.8128], ["Ba", 0.909, 0.8936, 0.0987]]}, "run_times": ["r²SCAN and HSE06 on the channel's crystal in our DFT code (4 atoms): 11 s on 16 vCPUs (Intel Xeon).", "melt and quench of the insulator on the channel with PET-MAD, 10 runs (275 atoms): 968 to 1,641 s each on 16 vCPUs (AMD EPYC).", "r²SCAN relaxation of the stack in our DFT code, 10 runs (365 atoms): 749 to 1,557 s each on 16 vCPUs (AMD EPYC, Intel Xeon).", "melt, quench and vibrations of the glass with PET-MAD, on its energy's gradient, 6 runs (92 atoms): 2,303 to 2,375 s each on 4 vCPUs (AMD EPYC).", "r²SCAN relaxation of the glass in our DFT code, 6 runs (92 atoms): 231 to 545 s each on 16 vCPUs (AMD EPYC, Intel Xeon).", "levels of the glass in our DFT code, once with HSE06 and twice with dielectric-dependent PBE0, 6 runs (92 atoms): 304 to 509 s each on 16 vCPUs (AMD EPYC, Intel Xeon)."]}